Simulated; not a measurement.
{"material": "amorphous La₂O₃ on 4H-SiC", "family": "amorphous insulators on GaN and silicon carbide", "design": {"channel": "4H-SiC", "host": "La", "guest": null, "share": 0.2, "nitrogen": 0}, "what": "one periodic stack of amorphous La₂O₃ and 4H-SiC(0001), with two interfaces", "formula": "La34C120H24O63Si120", "method": "Quenched from the melt with the learned potential PET-MAD, and partly relaxed in r²SCAN with the channel's inner planes held. The barriers use this stack's line-up, HSE06 edges for the channel, and dielectric-dependent PBE0 edges for the vibrating glass. The channel is two mirrored halves, whose backs are capped with hydrogen and face each other across a gap.", "check_against_measurements": {"summary": "Barriers for holes were compared with 18 photoemission values from three groups, mostly of simple oxides on GaN. A change of insulator within one group's values was 0.63 eV off, against 1.03 eV for predicting no change, but among the metal oxides alone it was hardly better than predicting no change. Barriers for electrons failed the same check (1.6 eV off, no better than no change), and oxynitrides, the interface's own dipole and the other properties are unchecked.", "properties": {"barrier for holes": {"bar": "missed, with an error in a change of 0.63 eV, where 0.5 was allowed and predicting no change gives 1.03", "least_change_taken_as_resolved": "0.65 eV"}}, "failed": {"barrier for electrons": "an error in a change of 1.63 eV, against a bar of 0.50 and 1.60 for predicting no change"}}, "caveats": ["The hybrid's gaps of these glasses can miss those of real films by about 2 eV either way. Silica's is 9.9 eV against a measured 8.9 (Afanas'ev and Stesmans, 2000), and MgO's barriers on GaN are 2.3 eV for holes and 0.1 for electrons, against a measured 1.2 and 2.8 (Supardan and colleagues, 2019)."], "caution": "Some of these results are doubtful; see the notes after them.", "quench_ps": 13.8, "barriers_ev": {"electrons": -0.124, "holes": 2.053}, "r2scan_gap_at_one_k_point_ev": 0.903, "largest_force_left_ev_angstrom": 0.031, "structure_from_learned_potential": {"lattice_angstrom": [[9.228, 5.328, 0.0], [-9.228, 5.328, 0.0], [0.0, 0.0, 46.401]], "sites_fractional": [["Si", 0.003, 0.5006, 0.5848], ["Si", 0.1667, 0.8327, 0.5929], ["Si", 0.0003, 0.9985, 0.5909], ["Si", 0.1603, 0.3288, 0.5902], ["Si", 0.3325, 0.6613, 0.5923], ["Si", 0.3302, 0.1709, 0.5916], ["Si", 0.5049, 0.5032, 0.5912], ["Si", 0.6683, 0.8366, 0.5924], ["Si", 0.4988, 0.0012, 0.591], ["Si", 0.6613, 0.331, 0.5889], ["Si", 0.836, 0.6667, 0.5909], ["Si", 0.8306, 0.1721, 0.5905], ["C", 0.1704, 0.6692, 0.5771], ["C", 0.3312, 0.0015, 0.5783], ["C", 0.1643, 0.1656, 0.5766], ["C", 0.3326, 0.4968, 0.5777], ["C", 0.4986, 0.8318, 0.5782], ["C", 0.4981, 0.3347, 0.5765], ["C", 0.6701, 0.6704, 0.5775], ["C", 0.8332, 0.0033, 0.5779], ["C", 0.6636, 0.1662, 0.5762], ["C", 0.8324, 0.4985, 0.5764], ["C", 0.0014, 0.8319, 0.5773], ["C", 0.9985, 0.3324, 0.5752], ["Si", 0.168, 0.6677, 0.5362], ["Si", 0.3325, 0.0003, 0.5372], ["Si", 0.1665, 0.1663, 0.5364], ["Si", 0.3335, 0.4995, 0.5369], ["Si", 0.4998, 0.8328, 0.5371], ["Si", 0.499, 0.3333, 0.5363], ["Si", 0.6673, 0.6678, 0.5368], ["Si", 0.833, 0.0003, 0.537], ["Si", 0.6657, 0.166, 0.536], ["Si", 0.8331, 0.4999, 0.5357], ["Si", 0.0005, 0.8334, 0.5368], ["Si", 0.9998, 0.3327, 0.5353], ["C", 0.1667, 0.5, 0.5229], ["C", 0.3333, 0.8333, 0.5229], ["C", 0.1667, 1.0, 0.5229], ["C", 0.3333, 0.3333, 0.5229], ["C", 0.5, 0.6667, 0.5229], ["C", 0.5, 0.1667, 0.5229], ["C", 0.6667, 0.5, 0.5229], ["C", 0.8333, 0.8333, 0.5229], ["C", 0.6667, 1.0, 0.5229], ["C", 0.8333, 0.3333, 0.5229], ["C", 0.0, 0.6667, 0.5229], ["C", 0.0, 0.1667, 0.5229], ["Si", 0.1667, 0.5, 0.4821], ["Si", 0.3333, 0.8333, 0.4821], ["Si", 0.1667, 1.0, 0.4821], ["Si", 0.3333, 0.3333, 0.4821], ["Si", 0.5, 0.6667, 0.4821], ["Si", 0.5, 0.1667, 0.4821], ["Si", 0.6667, 0.5, 0.4821], ["Si", 0.8333, 0.8333, 0.4821], ["Si", 0.6667, 1.0, 0.4821], ["Si", 0.8333, 0.3333, 0.4821], ["Si", 0.0, 0.6667, 0.4821], ["Si", 0.0, 0.1667, 0.4821], ["C", 0.1667, 0.6667, 0.4685], ["C", 0.3333, 0.0, 0.4685], ["C", 0.1667, 0.1667, 0.4685], ["C", 0.3333, 0.5, 0.4685], ["C", 0.5, 0.8333, 0.4685], ["C", 0.5, 0.3333, 0.4685], ["C", 0.6667, 0.6667, 0.4685], ["C", 0.8333, 0.0, 0.4685], ["C", 0.6667, 0.1667, 0.4685], ["C", 0.8333, 0.5, 0.4685], ["C", 0.0, 0.8333, 0.4685], ["C", 0.0, 0.3333, 0.4685], ["Si", 0.1667, 0.6667, 0.4278], ["Si", 0.3333, 0.0, 0.4278], ["Si", 0.1667, 0.1667, 0.4278], ["Si", 0.3333, 0.5, 0.4278], ["Si", 0.5, 0.8333, 0.4278], ["Si", 0.5, 0.3333, 0.4278], ["Si", 0.6667, 0.6667, 0.4278], ["Si", 0.8333, 0.0, 0.4278], ["Si", 0.6667, 0.1667, 0.4278], ["Si", 0.8333, 0.5, 0.4278], ["Si", 0.0, 0.8333, 0.4278], ["Si", 0.0, 0.3333, 0.4278], ["C", 1.0, 0.5, 0.4144], ["C", 0.1667, 0.8333, 0.4144], ["C", 0.0, 0.0, 0.4144], ["C", 0.1667, 0.3333, 0.4144], ["C", 0.3333, 0.6667, 0.4144], ["C", 0.3333, 0.1667, 0.4144], ["C", 0.5, 0.5, 0.4144], ["C", 0.6667, 0.8333, 0.4144], ["C", 0.5, 1.0, 0.4144], ["C", 0.6667, 0.3333, 0.4144], ["C", 0.8333, 0.6667, 0.4144], ["C", 0.8333, 0.1667, 0.4144], ["Si", 1.0, 0.5, 0.3735], ["Si", 0.1667, 0.8333, 0.3735], ["Si", 0.0, 0.0, 0.3735], ["Si", 0.1667, 0.3333, 0.3735], ["Si", 0.3333, 0.6667, 0.3735], ["Si", 0.3333, 0.1667, 0.3735], ["Si", 0.5, 0.5, 0.3735], ["Si", 0.6667, 0.8333, 0.3735], ["Si", 0.5, 1.0, 0.3735], ["Si", 0.6667, 0.3333, 0.3735], ["Si", 0.8333, 0.6667, 0.3735], ["Si", 0.8333, 0.1667, 0.3735], ["C", 0.1667, 0.6667, 0.36], ["C", 0.3333, 0.0, 0.36], ["C", 0.1667, 0.1667, 0.36], ["C", 0.3333, 0.5, 0.36], ["C", 0.5, 0.8333, 0.36], ["C", 0.5, 0.3333, 0.36], ["C", 0.6667, 0.6667, 0.36], ["C", 0.8333, 0.0, 0.36], ["C", 0.6667, 0.1667, 0.36], ["C", 0.8333, 0.5, 0.36], ["C", 0.0, 0.8333, 0.36], ["C", 0.0, 0.3333, 0.36], ["H", 0.1667, 0.6667, 0.3369], ["H", 0.3333, 0.0, 0.3369], ["H", 0.1667, 0.1667, 0.3369], ["H", 0.3333, 0.5, 0.3369], ["H", 0.5, 0.8333, 0.3369], ["H", 0.5, 0.3333, 0.3369], ["H", 0.6667, 0.6667, 0.3369], ["H", 0.8333, 0.0, 0.3369], ["H", 0.6667, 0.1667, 0.3369], ["H", 0.8333, 0.5, 0.3369], ["H", 0.0, 0.8333, 0.3369], ["H", 0.0, 0.3333, 0.3369], ["Si", 0.0044, 0.4968, 0.0001], ["Si", 0.166, 0.832, 0.9987], ["Si", 0.997, 0.9977, 0.0001], ["Si", 0.1582, 0.3224, 0.0008], ["Si", 0.332, 0.6652, 0.9995], ["Si", 0.3391, 0.1688, 0.9993], ["Si", 0.4908, 0.4965, 0.9991], ["Si", 0.6646, 0.8338, 0.9973], ["Si", 0.4989, 0.0013, 0.9997], ["Si", 0.6701, 0.3441, 0.0012], ["Si", 0.8367, 0.6677, 0.9994], ["Si", 0.828, 0.1707, 0.9998], ["C", 0.1677, 0.6675, 0.0131], ["C", 0.3322, 0.9989, 0.0129], ["C", 0.1676, 0.1617, 0.0134], ["C", 0.3264, 0.4962, 0.0133], ["C", 0.4999, 0.8334, 0.0124], ["C", 0.4994, 0.3363, 0.0137], ["C", 0.6646, 0.6657, 0.0113], ["C", 0.83, 0.0008, 0.0122], ["C", 0.6628, 0.1699, 0.0135], ["C", 0.8399, 0.5042, 0.0139], ["C", 0.0005, 0.8334, 0.0133], ["C", 0.9968, 0.3296, 0.0144], ["Si", 0.1669, 0.667, 0.054], ["Si", 0.3329, 0.9997, 0.0539], ["Si", 0.167, 0.1656, 0.0542], ["Si", 0.3321, 0.4993, 0.0541], ["Si", 0.5003, 0.8334, 0.0537], ["Si", 0.4996, 0.3339, 0.0543], ["Si", 0.6663, 0.6667, 0.0533], ["Si", 0.8324, 0.9999, 0.0537], ["Si", 0.6659, 0.1672, 0.0542], ["Si", 0.8349, 0.5011, 0.0544], ["Si", 0.0003, 0.8333, 0.0541], ["Si", 0.9993, 0.3326, 0.0546], ["C", 0.1667, 0.5, 0.0677], ["C", 0.3333, 0.8333, 0.0677], ["C", 0.1667, 1.0, 0.0677], ["C", 0.3333, 0.3333, 0.0677], ["C", 0.5, 0.6667, 0.0677], ["C", 0.5, 0.1667, 0.0677], ["C", 0.6667, 0.5, 0.0677], ["C", 0.8333, 0.8333, 0.0677], ["C", 0.6667, 1.0, 0.0677], ["C", 0.8333, 0.3333, 0.0677], ["C", 0.0, 0.6667, 0.0677], ["C", 0.0, 0.1667, 0.0677], ["Si", 0.1667, 0.5, 0.1085], ["Si", 0.3333, 0.8333, 0.1085], ["Si", 0.1667, 1.0, 0.1085], ["Si", 0.3333, 0.3333, 0.1085], ["Si", 0.5, 0.6667, 0.1085], ["Si", 0.5, 0.1667, 0.1085], ["Si", 0.6667, 0.5, 0.1085], ["Si", 0.8333, 0.8333, 0.1085], ["Si", 0.6667, 1.0, 0.1085], ["Si", 0.8333, 0.3333, 0.1085], ["Si", 0.0, 0.6667, 0.1085], ["Si", 0.0, 0.1667, 0.1085], ["C", 0.1667, 0.6667, 0.1221], ["C", 0.3333, 0.0, 0.1221], ["C", 0.1667, 0.1667, 0.1221], ["C", 0.3333, 0.5, 0.1221], ["C", 0.5, 0.8333, 0.1221], ["C", 0.5, 0.3333, 0.1221], ["C", 0.6667, 0.6667, 0.1221], ["C", 0.8333, 0.0, 0.1221], ["C", 0.6667, 0.1667, 0.1221], ["C", 0.8333, 0.5, 0.1221], ["C", 0.0, 0.8333, 0.1221], ["C", 0.0, 0.3333, 0.1221], ["Si", 0.1667, 0.6667, 0.1628], ["Si", 0.3333, 0.0, 0.1628], ["Si", 0.1667, 0.1667, 0.1628], ["Si", 0.3333, 0.5, 0.1628], ["Si", 0.5, 0.8333, 0.1628], ["Si", 0.5, 0.3333, 0.1628], ["Si", 0.6667, 0.6667, 0.1628], ["Si", 0.8333, 0.0, 0.1628], ["Si", 0.6667, 0.1667, 0.1628], ["Si", 0.8333, 0.5, 0.1628], ["Si", 0.0, 0.8333, 0.1628], ["Si", 0.0, 0.3333, 0.1628], ["C", 1.0, 0.5, 0.1762], ["C", 0.1667, 0.8333, 0.1762], ["C", 0.0, 0.0, 0.1762], ["C", 0.1667, 0.3333, 0.1762], ["C", 0.3333, 0.6667, 0.1762], ["C", 0.3333, 0.1667, 0.1762], ["C", 0.5, 0.5, 0.1762], ["C", 0.6667, 0.8333, 0.1762], ["C", 0.5, 1.0, 0.1762], ["C", 0.6667, 0.3333, 0.1762], ["C", 0.8333, 0.6667, 0.1762], ["C", 0.8333, 0.1667, 0.1762], ["Si", 1.0, 0.5, 0.2171], ["Si", 0.1667, 0.8333, 0.2171], ["Si", 0.0, 0.0, 0.2171], ["Si", 0.1667, 0.3333, 0.2171], ["Si", 0.3333, 0.6667, 0.2171], ["Si", 0.3333, 0.1667, 0.2171], ["Si", 0.5, 0.5, 0.2171], ["Si", 0.6667, 0.8333, 0.2171], ["Si", 0.5, 1.0, 0.2171], ["Si", 0.6667, 0.3333, 0.2171], ["Si", 0.8333, 0.6667, 0.2171], ["Si", 0.8333, 0.1667, 0.2171], ["C", 0.1667, 0.6667, 0.2306], ["C", 0.3333, 0.0, 0.2306], ["C", 0.1667, 0.1667, 0.2306], ["C", 0.3333, 0.5, 0.2306], ["C", 0.5, 0.8333, 0.2306], ["C", 0.5, 0.3333, 0.2306], ["C", 0.6667, 0.6667, 0.2306], ["C", 0.8333, 0.0, 0.2306], ["C", 0.6667, 0.1667, 0.2306], ["C", 0.8333, 0.5, 0.2306], ["C", 0.0, 0.8333, 0.2306], ["C", 0.0, 0.3333, 0.2306], ["H", 0.1667, 0.6667, 0.2537], ["H", 0.3333, 0.0, 0.2537], ["H", 0.1667, 0.1667, 0.2537], ["H", 0.3333, 0.5, 0.2537], ["H", 0.5, 0.8333, 0.2537], ["H", 0.5, 0.3333, 0.2537], ["H", 0.6667, 0.6667, 0.2537], ["H", 0.8333, 0.0, 0.2537], ["H", 0.6667, 0.1667, 0.2537], ["H", 0.8333, 0.5, 0.2537], ["H", 0.0, 0.8333, 0.2537], ["H", 0.0, 0.3333, 0.2537], ["O", 0.4827, 0.1543, 0.7406], ["O", 0.6642, 0.0696, 0.9083], ["O", 0.8413, 0.6495, 0.6257], ["La", 0.2972, 0.2375, 0.7302], ["O", 0.2925, 0.9497, 0.7881], ["O", 0.086, 0.1956, 0.9033], ["O", 0.1082, 0.2775, 0.6906], ["La", 0.6726, 0.9232, 0.7925], ["O", 0.3318, 0.1907, 0.6264], ["O", 0.1362, 0.2911, 0.9662], ["O", 0.3611, 0.0475, 0.8982], ["O", 0.7085, 0.9643, 0.6889], ["La", 0.7063, 0.6175, 0.7884], ["La", 0.3209, 0.4182, 0.6568], ["O", 0.1396, 0.9772, 0.7261], ["O", 0.727, 0.2878, 0.6831], ["O", 0.22, 0.6592, 0.9032], ["O", 0.3359, 0.6642, 0.9638], ["O", 0.7479, 0.4727, 0.9051], ["O", 0.44, 0.8414, 0.8551], ["O", 0.8516, 0.3781, 0.7414], ["O", 0.4622, 0.3493, 0.6914], ["O", 0.002, 0.9922, 0.6254], ["O", 0.8102, 0.0166, 0.8415], ["La", 0.589, 0.2152, 0.9332], ["La", 0.6718, 0.1043, 0.7217], ["O", 0.8482, 0.6722, 0.9639], ["O", 0.2539, 0.1956, 0.7815], ["O", 0.8343, 0.2011, 0.6249], ["O", 0.6604, 0.8357, 0.961], ["O", 0.1298, 0.0717, 0.848], ["La", 0.1023, 0.8299, 0.6748], ["La", 0.487, 0.6486, 0.7328], ["O", 0.8693, 0.8636, 0.7805], ["O", 0.5147, 0.6689, 0.7888], ["O", 0.5032, 0.0095, 0.6259], ["La", 0.484, 0.6466, 0.8629], ["La", 0.0297, 0.2494, 0.8538], ["La", 0.3424, 0.2462, 0.8729], ["La", 0.7722, 0.4793, 0.854], ["O", 0.175, 0.676, 0.7045], ["La", 0.7153, 0.698, 0.6625], ["O", 0.7351, 0.4287, 0.8014], ["O", 0.5153, 0.4288, 0.7586], ["La", 0.0692, 0.4426, 0.7179], ["O", 0.814, 0.1808, 0.9647], ["O", 0.4732, 0.636, 0.6825], ["O", 0.3257, 0.646, 0.6272], ["La", 0.9871, 0.615, 0.9317], ["O", 0.4316, 0.4729, 0.9011], ["O", 0.163, 0.8293, 0.9628], ["O", 0.825, 0.0918, 0.7561], ["O", 0.722, 0.6854, 0.7287], ["La", 0.0996, 0.9632, 0.8029], ["O", 0.5166, 0.8732, 0.745], ["La", 0.3034, 0.8916, 0.7395], ["O", 0.2524, 0.4495, 0.7441], ["La", 0.8601, 0.0597, 0.9329], ["La", 0.4645, 0.8388, 0.9299], ["O", 0.6352, 0.1095, 0.8037], ["O", 0.3585, 0.1724, 0.9637], ["O", 0.9277, 0.8941, 0.6811], ["O", 0.3799, 0.9675, 0.6869], ["O", 0.0302, 0.8226, 0.9011], ["La", 0.86, 0.3075, 0.7899], ["La", 0.4671, 0.8329, 0.6605], ["La", 0.3002, 0.4269, 0.7945], ["O", 0.9995, 0.7465, 0.8396], ["La", 0.2435, 0.4502, 0.9332], ["La", 0.49, 0.181, 0.6595], ["La", 0.6524, 0.6086, 0.9325], ["La", 0.8971, 0.9317, 0.7299], ["O", 0.3025, 0.412, 0.8453], ["O", 0.6721, 0.8421, 0.6277], ["O", 0.6727, 0.7881, 0.898], ["La", 0.626, 0.0842, 0.8581], ["O", 0.8535, 0.3164, 0.8494], ["O", 0.5192, 0.5132, 0.6261], ["O", 0.4668, 0.4893, 0.9638], ["O", 0.6807, 0.3753, 0.9666], ["O", 0.8651, 0.5959, 0.6822], ["La", 0.6927, 0.4454, 0.7195], ["La", 0.8824, 0.8586, 0.8655], ["O", 0.0658, 0.3288, 0.8064], ["O", 0.1658, 0.8174, 0.6278], ["La", 0.2143, 0.822, 0.8694], ["O", 0.5324, 0.2578, 0.8471], ["O", 0.661, 0.3358, 0.6239], ["La", 0.1729, 0.0172, 0.9343], ["O", 0.6849, 0.6494, 0.8408], ["O", 0.1339, 0.317, 0.6247], ["La", 0.8733, 0.4502, 0.6472], ["O", 0.9882, 0.9904, 0.9646], ["La", 0.4857, 0.2056, 0.7916], ["O", 0.0203, 0.4891, 0.9651], ["O", 0.499, 0.0043, 0.9639], ["La", 0.9253, 0.0984, 0.6573]]}, "structure_after_r2scan": {"lattice_angstrom": [[9.228, 5.328, 0.0], [-9.228, 5.328, 0.0], [0.0, 0.0, 46.401]], "sites_fractional": [["Si", 0.003, 0.5009, 0.5804], ["Si", 0.1671, 0.8335, 0.5931], ["Si", 0.0007, 0.9979, 0.5908], ["Si", 0.163, 0.3299, 0.5907], ["Si", 0.3341, 0.6607, 0.5928], ["Si", 0.3312, 0.1708, 0.592], ["Si", 0.5075, 0.5033, 0.5913], ["Si", 0.6694, 0.8362, 0.5922], ["Si", 0.4991, 0.0006, 0.5911], ["Si", 0.6617, 0.3292, 0.5889], ["Si", 0.8377, 0.6674, 0.5907], ["Si", 0.8302, 0.1699, 0.5907], ["C", 0.1707, 0.6685, 0.5777], ["C", 0.3318, 0.0013, 0.5786], ["C", 0.1651, 0.166, 0.577], ["C", 0.3344, 0.497, 0.5781], ["C", 0.4989, 0.8314, 0.5785], ["C", 0.4994, 0.3343, 0.5768], ["C", 0.6715, 0.6703, 0.5775], ["C", 0.834, 0.003, 0.5779], ["C", 0.6643, 0.1651, 0.5763], ["C", 0.8329, 0.498, 0.5764], ["C", 0.0024, 0.8321, 0.5772], ["C", 0.9995, 0.3324, 0.5758], ["Si", 0.1687, 0.6683, 0.5358], ["Si", 0.3324, 0.0006, 0.5373], ["Si", 0.167, 0.1666, 0.5367], ["Si", 0.3343, 0.4994, 0.5371], ["Si", 0.5, 0.8326, 0.5373], ["Si", 0.4989, 0.3327, 0.5365], ["Si", 0.6677, 0.6682, 0.5368], ["Si", 0.8328, 0.0001, 0.537], ["Si", 0.6654, 0.1653, 0.5362], ["Si", 0.8323, 0.4995, 0.5351], ["Si", 0.0007, 0.8338, 0.5368], ["Si", 0.9999, 0.3319, 0.535], ["C", 0.1667, 0.5, 0.5229], ["C", 0.3333, 0.8333, 0.5229], ["C", 0.1667, 1.0, 0.5229], ["C", 0.3333, 0.3333, 0.5229], ["C", 0.5, 0.6667, 0.5229], ["C", 0.5, 0.1667, 0.5229], ["C", 0.6667, 0.5, 0.5229], ["C", 0.8333, 0.8333, 0.5229], ["C", 0.6667, 1.0, 0.5229], ["C", 0.8333, 0.3333, 0.5229], ["C", 0.0, 0.6667, 0.5229], ["C", 0.0, 0.1667, 0.5229], ["Si", 0.1667, 0.5, 0.4821], ["Si", 0.3333, 0.8333, 0.4821], ["Si", 0.1667, 1.0, 0.4821], ["Si", 0.3333, 0.3333, 0.4821], ["Si", 0.5, 0.6667, 0.4821], ["Si", 0.5, 0.1667, 0.4821], ["Si", 0.6667, 0.5, 0.4821], ["Si", 0.8333, 0.8333, 0.4821], ["Si", 0.6667, 1.0, 0.4821], ["Si", 0.8333, 0.3333, 0.4821], ["Si", 0.0, 0.6667, 0.4821], ["Si", 0.0, 0.1667, 0.4821], ["C", 0.1667, 0.6667, 0.4685], ["C", 0.3333, 0.0, 0.4685], ["C", 0.1667, 0.1667, 0.4685], ["C", 0.3333, 0.5, 0.4685], ["C", 0.5, 0.8333, 0.4685], ["C", 0.5, 0.3333, 0.4685], ["C", 0.6667, 0.6667, 0.4685], ["C", 0.8333, 0.0, 0.4685], ["C", 0.6667, 0.1667, 0.4685], ["C", 0.8333, 0.5, 0.4685], ["C", 0.0, 0.8333, 0.4685], ["C", 0.0, 0.3333, 0.4685], ["Si", 0.1667, 0.6667, 0.4278], ["Si", 0.3333, 0.0, 0.4278], ["Si", 0.1667, 0.1667, 0.4278], ["Si", 0.3333, 0.5, 0.4278], ["Si", 0.5, 0.8333, 0.4278], ["Si", 0.5, 0.3333, 0.4278], ["Si", 0.6667, 0.6667, 0.4278], ["Si", 0.8333, 0.0, 0.4278], ["Si", 0.6667, 0.1667, 0.4278], ["Si", 0.8333, 0.5, 0.4278], ["Si", 0.0, 0.8333, 0.4278], ["Si", 0.0, 0.3333, 0.4278], ["C", 1.0, 0.5, 0.4144], ["C", 0.1667, 0.8333, 0.4144], ["C", 0.0, 0.0, 0.4144], ["C", 0.1667, 0.3333, 0.4144], ["C", 0.3333, 0.6667, 0.4144], ["C", 0.3333, 0.1667, 0.4144], ["C", 0.5, 0.5, 0.4144], ["C", 0.6667, 0.8333, 0.4144], ["C", 0.5, 1.0, 0.4144], ["C", 0.6667, 0.3333, 0.4144], ["C", 0.8333, 0.6667, 0.4144], ["C", 0.8333, 0.1667, 0.4144], ["Si", 1.0, 0.5, 0.3735], ["Si", 0.1667, 0.8333, 0.3735], ["Si", 0.0, 0.0, 0.3735], ["Si", 0.1667, 0.3333, 0.3735], ["Si", 0.3333, 0.6667, 0.3735], ["Si", 0.3333, 0.1667, 0.3735], ["Si", 0.5, 0.5, 0.3735], ["Si", 0.6667, 0.8333, 0.3735], ["Si", 0.5, 1.0, 0.3735], ["Si", 0.6667, 0.3333, 0.3735], ["Si", 0.8333, 0.6667, 0.3735], ["Si", 0.8333, 0.1667, 0.3735], ["C", 0.1667, 0.6667, 0.36], ["C", 0.3333, 0.0, 0.36], ["C", 0.1667, 0.1667, 0.36], ["C", 0.3333, 0.5, 0.36], ["C", 0.5, 0.8333, 0.36], ["C", 0.5, 0.3333, 0.36], ["C", 0.6667, 0.6667, 0.36], ["C", 0.8333, 0.0, 0.36], ["C", 0.6667, 0.1667, 0.36], ["C", 0.8333, 0.5, 0.36], ["C", 0.0, 0.8333, 0.36], ["C", 0.0, 0.3333, 0.36], ["H", 0.1667, 0.6667, 0.3369], ["H", 0.3333, 0.0, 0.3369], ["H", 0.1667, 0.1667, 0.3369], ["H", 0.3333, 0.5, 0.3369], ["H", 0.5, 0.8333, 0.3369], ["H", 0.5, 0.3333, 0.3369], ["H", 0.6667, 0.6667, 0.3369], ["H", 0.8333, 0.0, 0.3369], ["H", 0.6667, 0.1667, 0.3369], ["H", 0.8333, 0.5, 0.3369], ["H", 0.0, 0.8333, 0.3369], ["H", 0.0, 0.3333, 0.3369], ["Si", 0.0039, 0.4965, 0.0005], ["Si", 0.1666, 0.8328, 0.9995], ["Si", 0.9988, 0.998, 0.0005], ["Si", 0.1589, 0.3232, 0.0011], ["Si", 0.3321, 0.6654, 0.9998], ["Si", 0.34, 0.1693, 1.0], ["Si", 0.4914, 0.4967, 0.9995], ["Si", 0.6658, 0.8334, 0.9978], ["Si", 0.4988, 0.0007, 0.0], ["Si", 0.6692, 0.3436, 0.0015], ["Si", 0.8379, 0.6674, 0.9999], ["Si", 0.8285, 0.1706, 0.0], ["C", 0.1677, 0.6674, 0.0133], ["C", 0.3329, 0.9991, 0.0133], ["C", 0.1684, 0.1627, 0.0137], ["C", 0.3269, 0.4967, 0.0134], ["C", 0.5005, 0.8333, 0.0126], ["C", 0.4997, 0.3367, 0.0143], ["C", 0.6656, 0.6655, 0.0115], ["C", 0.8312, 0.0011, 0.0123], ["C", 0.663, 0.1697, 0.0135], ["C", 0.8394, 0.5032, 0.0142], ["C", 0.0007, 0.8335, 0.0137], ["C", 0.9971, 0.3295, 0.0146], ["Si", 0.1669, 0.667, 0.054], ["Si", 0.333, 0.9996, 0.054], ["Si", 0.1672, 0.1657, 0.0542], ["Si", 0.3319, 0.4993, 0.0541], ["Si", 0.5003, 0.8333, 0.0537], ["Si", 0.4995, 0.3339, 0.0545], ["Si", 0.6664, 0.6665, 0.0534], ["Si", 0.8326, 1.0, 0.0537], ["Si", 0.6658, 0.1671, 0.0542], ["Si", 0.8349, 0.5008, 0.0544], ["Si", 0.0004, 0.8332, 0.0542], ["Si", 0.9992, 0.3325, 0.0546], ["C", 0.1667, 0.5, 0.0677], ["C", 0.3333, 0.8333, 0.0677], ["C", 0.1667, 1.0, 0.0677], ["C", 0.3333, 0.3333, 0.0677], ["C", 0.5, 0.6667, 0.0677], ["C", 0.5, 0.1667, 0.0677], ["C", 0.6667, 0.5, 0.0677], ["C", 0.8333, 0.8333, 0.0677], ["C", 0.6667, 1.0, 0.0677], ["C", 0.8333, 0.3333, 0.0677], ["C", 0.0, 0.6667, 0.0677], ["C", 0.0, 0.1667, 0.0677], ["Si", 0.1667, 0.5, 0.1085], ["Si", 0.3333, 0.8333, 0.1085], ["Si", 0.1667, 1.0, 0.1085], ["Si", 0.3333, 0.3333, 0.1085], ["Si", 0.5, 0.6667, 0.1085], ["Si", 0.5, 0.1667, 0.1085], ["Si", 0.6667, 0.5, 0.1085], ["Si", 0.8333, 0.8333, 0.1085], ["Si", 0.6667, 1.0, 0.1085], ["Si", 0.8333, 0.3333, 0.1085], ["Si", 0.0, 0.6667, 0.1085], ["Si", 0.0, 0.1667, 0.1085], ["C", 0.1667, 0.6667, 0.1221], ["C", 0.3333, 0.0, 0.1221], ["C", 0.1667, 0.1667, 0.1221], ["C", 0.3333, 0.5, 0.1221], ["C", 0.5, 0.8333, 0.1221], ["C", 0.5, 0.3333, 0.1221], ["C", 0.6667, 0.6667, 0.1221], ["C", 0.8333, 0.0, 0.1221], ["C", 0.6667, 0.1667, 0.1221], ["C", 0.8333, 0.5, 0.1221], ["C", 0.0, 0.8333, 0.1221], ["C", 0.0, 0.3333, 0.1221], ["Si", 0.1667, 0.6667, 0.1628], ["Si", 0.3333, 0.0, 0.1628], ["Si", 0.1667, 0.1667, 0.1628], ["Si", 0.3333, 0.5, 0.1628], ["Si", 0.5, 0.8333, 0.1628], ["Si", 0.5, 0.3333, 0.1628], ["Si", 0.6667, 0.6667, 0.1628], ["Si", 0.8333, 0.0, 0.1628], ["Si", 0.6667, 0.1667, 0.1628], ["Si", 0.8333, 0.5, 0.1628], ["Si", 0.0, 0.8333, 0.1628], ["Si", 0.0, 0.3333, 0.1628], ["C", 1.0, 0.5, 0.1762], ["C", 0.1667, 0.8333, 0.1762], ["C", 0.0, 0.0, 0.1762], ["C", 0.1667, 0.3333, 0.1762], ["C", 0.3333, 0.6667, 0.1762], ["C", 0.3333, 0.1667, 0.1762], ["C", 0.5, 0.5, 0.1762], ["C", 0.6667, 0.8333, 0.1762], ["C", 0.5, 1.0, 0.1762], ["C", 0.6667, 0.3333, 0.1762], ["C", 0.8333, 0.6667, 0.1762], ["C", 0.8333, 0.1667, 0.1762], ["Si", 1.0, 0.5, 0.2171], ["Si", 0.1667, 0.8333, 0.2171], ["Si", 0.0, 0.0, 0.2171], ["Si", 0.1667, 0.3333, 0.2171], ["Si", 0.3333, 0.6667, 0.2171], ["Si", 0.3333, 0.1667, 0.2171], ["Si", 0.5, 0.5, 0.2171], ["Si", 0.6667, 0.8333, 0.2171], ["Si", 0.5, 1.0, 0.2171], ["Si", 0.6667, 0.3333, 0.2171], ["Si", 0.8333, 0.6667, 0.2171], ["Si", 0.8333, 0.1667, 0.2171], ["C", 0.1667, 0.6667, 0.2306], ["C", 0.3333, 0.0, 0.2306], ["C", 0.1667, 0.1667, 0.2306], ["C", 0.3333, 0.5, 0.2306], ["C", 0.5, 0.8333, 0.2306], ["C", 0.5, 0.3333, 0.2306], ["C", 0.6667, 0.6667, 0.2306], ["C", 0.8333, 0.0, 0.2306], ["C", 0.6667, 0.1667, 0.2306], ["C", 0.8333, 0.5, 0.2306], ["C", 0.0, 0.8333, 0.2306], ["C", 0.0, 0.3333, 0.2306], ["H", 0.1667, 0.6667, 0.2537], ["H", 0.3333, 0.0, 0.2537], ["H", 0.1667, 0.1667, 0.2537], ["H", 0.3333, 0.5, 0.2537], ["H", 0.5, 0.8333, 0.2537], ["H", 0.5, 0.3333, 0.2537], ["H", 0.6667, 0.6667, 0.2537], ["H", 0.8333, 0.0, 0.2537], ["H", 0.6667, 0.1667, 0.2537], ["H", 0.8333, 0.5, 0.2537], ["H", 0.0, 0.8333, 0.2537], ["H", 0.0, 0.3333, 0.2537], ["O", 0.5033, 0.1601, 0.7413], ["O", 0.6735, 0.0668, 0.9087], ["O", 0.8456, 0.6469, 0.6253], ["La", 0.3098, 0.2423, 0.731], ["O", 0.3116, 0.9535, 0.7895], ["O", 0.0946, 0.2011, 0.9036], ["O", 0.1197, 0.2768, 0.6911], ["La", 0.6881, 0.9277, 0.7923], ["O", 0.334, 0.1914, 0.6271], ["O", 0.137, 0.2926, 0.9664], ["O", 0.3739, 0.0527, 0.8995], ["O", 0.7257, 0.9642, 0.6894], ["La", 0.7218, 0.6206, 0.7886], ["La", 0.3324, 0.4197, 0.6566], ["O", 0.1549, 0.9833, 0.729], ["O", 0.7385, 0.2899, 0.6824], ["O", 0.228, 0.6645, 0.9046], ["O", 0.3364, 0.6648, 0.9641], ["O", 0.76, 0.4738, 0.9055], ["O", 0.4543, 0.842, 0.8575], ["O", 0.8669, 0.3849, 0.7412], ["O", 0.4732, 0.35, 0.6918], ["O", 0.0001, 0.9878, 0.6253], ["O", 0.8259, 0.0185, 0.8413], ["La", 0.6028, 0.2156, 0.9337], ["La", 0.6873, 0.1076, 0.7214], ["O", 0.8525, 0.6716, 0.9645], ["O", 0.2699, 0.2008, 0.7831], ["O", 0.8381, 0.1991, 0.6252], ["O", 0.6635, 0.8352, 0.9616], ["O", 0.1458, 0.0725, 0.8486], ["La", 0.1162, 0.8284, 0.6756], ["La", 0.5011, 0.6529, 0.7326], ["O", 0.8852, 0.8668, 0.781], ["O", 0.5309, 0.6735, 0.7897], ["O", 0.5045, 0.0093, 0.6261], ["La", 0.5012, 0.6493, 0.8634], ["La", 0.0457, 0.2496, 0.8536], ["La", 0.3602, 0.2509, 0.8733], ["La", 0.7903, 0.4805, 0.8546], ["O", 0.1943, 0.6861, 0.7076], ["La", 0.7312, 0.7058, 0.6617], ["O", 0.7527, 0.4328, 0.8019], ["O", 0.5282, 0.4326, 0.759], ["La", 0.0831, 0.4484, 0.7173], ["O", 0.813, 0.1785, 0.9648], ["O", 0.4869, 0.6377, 0.6824], ["O", 0.3273, 0.646, 0.6279], ["La", 0.0009, 0.6239, 0.9326], ["O", 0.4401, 0.4747, 0.9018], ["O", 0.1651, 0.8329, 0.9636], ["O", 0.8431, 0.0985, 0.7559], ["O", 0.7369, 0.6883, 0.7294], ["La", 0.116, 0.9659, 0.803], ["O", 0.5346, 0.878, 0.7457], ["La", 0.3223, 0.8996, 0.7405], ["O", 0.2642, 0.4537, 0.7441], ["La", 0.8668, 0.0589, 0.9337], ["La", 0.4704, 0.8384, 0.9304], ["O", 0.6525, 0.114, 0.8041], ["O", 0.3613, 0.174, 0.9647], ["O", 0.9476, 0.8972, 0.6815], ["O", 0.3987, 0.9722, 0.6875], ["O", 0.0433, 0.8287, 0.9013], ["La", 0.8765, 0.312, 0.7895], ["La", 0.4787, 0.8344, 0.66], ["La", 0.3165, 0.4341, 0.7947], ["O", 0.0157, 0.7482, 0.84], ["La", 0.2478, 0.4501, 0.9335], ["La", 0.4972, 0.1821, 0.6591], ["La", 0.6575, 0.6029, 0.9336], ["La", 0.9114, 0.9351, 0.73], ["O", 0.3211, 0.4138, 0.8451], ["O", 0.6742, 0.8412, 0.6277], ["O", 0.6906, 0.7867, 0.8985], ["La", 0.642, 0.0853, 0.8584], ["O", 0.8685, 0.3152, 0.8518], ["O", 0.5262, 0.5147, 0.6262], ["O", 0.4678, 0.491, 0.9643], ["O", 0.677, 0.3753, 0.967], ["O", 0.883, 0.5959, 0.682], ["La", 0.7045, 0.4473, 0.7191], ["La", 0.8965, 0.8578, 0.8657], ["O", 0.0862, 0.3566, 0.8075], ["O", 0.1681, 0.8157, 0.6279], ["La", 0.2281, 0.827, 0.8699], ["O", 0.548, 0.2575, 0.8476], ["O", 0.6671, 0.3363, 0.624], ["La", 0.1832, 0.0239, 0.9349], ["O", 0.6985, 0.6471, 0.841], ["O", 0.1375, 0.3217, 0.6254], ["La", 0.8806, 0.4469, 0.6465], ["O", 0.9943, 0.9911, 0.965], ["La", 0.5025, 0.2097, 0.7926], ["O", 0.02, 0.4888, 0.9656], ["O", 0.4992, 0.0028, 0.9642], ["La", 0.9386, 0.1029, 0.6572]]}, "definitions": "The barrier for holes is the channel's valence edge less the insulator's, and that for electrons is the insulator's conduction edge less the channel's. By our own rule, the glass's valence edge passes over one filled level for every 20 anions, which in oxides usually puts it 0.2 to 0.7 eV under the highest, and with nitrogen can put it further. Its conduction edge passes over up to as many empty levels that are spread over fewer than ten atoms.", "notes_on_the_results": {"known_limit": "Against 12 measured cases on GaN and SiC, ten of this method's conduction edges were within about 0.8 eV, as often high as low. MgO's was about 3 eV too low, and that of an oxide of Al and Ti 1.5 eV too high. So a change in the barrier for electrons between insulators was no better than predicting none. "}, "run_times": ["r²SCAN and HSE06 on the channel's crystal (8 atoms): 8 s on 16 vCPUs (Intel Xeon).", "melt, quench and vibrations of the glass with PET-MAD, 6 runs (90 atoms): 837 to 2,904 s each on 4 vCPUs (AMD EPYC, Intel Xeon).", "r²SCAN relaxation of the glass in the DFT code, 6 runs (90 atoms): 275 to 450 s each on 16 vCPUs (AMD EPYC, Intel Xeon).", "levels of the glass in the DFT code, once with HSE06 and twice with dielectric-dependent PBE0, 6 runs (90 atoms): 260 to 976 s each on 16 vCPUs (AMD EPYC, Intel Xeon).", "melt and quench of the insulator on the channel with PET-MAD, 10 runs (265 atoms): 684 to 1,823 s each on 16 vCPUs (AMD EPYC, Intel Xeon).", "r²SCAN relaxation of the stack in the DFT code, 10 runs (361 atoms): 187 to 464 s each on 16 vCPUs (AMD EPYC, Intel Xeon)."]}